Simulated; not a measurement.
{"formula": "LiGaSnSe4", "space_group": "I-4", "property": "effective masses", "method": {"name": "r²SCAN+rVV10 without spin–orbit coupling or phonons, as the bare bands' conductivity masses, averaged over each edge's carriers at 300 K", "program": "The DFT code and BoltzTraP2 26.3.1", "known_error": "In our tests against HSE06 with spin–orbit coupling, r²SCAN's mean masses were 8% off for the electrons of 12 semiconductors and 13% off for the holes of nine, which were mostly too light."}, "notes": ["A carrier's mass is the harmonic mean over directions.", "The distance to the next band is the least at one k-point, among the states within 0.1 eV of the edge.", "Spin–orbit coupling on its heavy atoms can change the masses markedly.", "Coordinates of k are in the reciprocal axes of the conventional cell.", "The remaining notes are on the crystal's structure and ground state.", "The gap in r²SCAN+rVV10 is typically 20 to 30% too narrow, by our tests.", "With spin–orbit coupling a gap in r²SCAN+rVV10 is usually too narrow, so it needn't be nearer the real one than the gap without."], "values": {"electron_mass_mₑ": 0.32, "electron_masses_by_direction_mₑ": {"in the ab plane": 0.29, "along c": 0.4}, "electron_density_of_states_mass_mₑ": 0.3, "effective_density_of_conduction_states_at_300_K_per_cm3": 4.1e+18, "conduction_bottom_at": "Γ", "distance_to_the_next_conduction_band_eV": 1.11, "hole_mass_mₑ": 1.3, "hole_masses_by_direction_mₑ": {"in the ab plane": 1.3, "along c": 1.2}, "hole_density_of_states_mass_mₑ": 5.7, "effective_density_of_valence_states_at_300_K_per_cm3": 3.4e+20, "valence_top_at": "near k = (0.07, 0.03, 0.06)", "distance_to_the_next_valence_band_eV": 0.0}, "structure": {"cell": {"a": 5.821, "c": 10.772}, "sites": [["Li", "2a", 0, 0, 0], ["Ga", "2c", 0, 0.5, 0.25], ["Sn", "2b", 0, 0, 0.5], ["Se", "8g", 0.245, 0.2547, 0.639]], "relaxed_in": "r²SCAN+rVV10", "starting_structure": "a calculated one, made by putting other elements into a structure from the Materials Project or the Crystallography Open Database and relaxing it with the learned potential PET-OMat"}, "ground_state": {"method": "r²SCAN+rVV10", "program": "dft", "energy_above_hull_meV_per_atom": 25, "magnetic_order": "none"}, "run_times": {"this_property": ["r²SCAN+rVV10 single point with band energies, 2 runs (7 atoms, 4×4×4 k-mesh): 13 s (bands at 1 k-point) and 14 s (bands at 48 k-points) on 4 vCPUs (Intel Xeon).", "r²SCAN+rVV10 single point with band energies, 5 runs (7 atoms, 4×4×4 k-mesh): from 13 s (bands at 261 k-points) to 15 s (bands at 320 k-points) on 16 vCPUs (Intel Xeon), summing to 72 s.", "BoltzTraP2, band interpolation and Boltzmann transport (7 atoms, 4 bands, 813 irreducible k-points): 27 s on 4 vCPUs (AMD EPYC).", "Together these used 23 vCPU-minutes."]}}